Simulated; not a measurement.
{"formula": "La6BiSe5", "space_group": "C2/m", "property": "plasma frequency and Fermi velocity", "method": {"name": "r²SCAN+rVV10", "program": "The DFT code and BoltzTraP2 26.3.1", "known_error": "In our tests on 28 metals, its plasma frequencies missed the measured ones by 13% in the median and were mostly too high, most of all in the magnets Fe and FeSn, at 1.7 and 2.6 times the measured."}, "notes": ["BoltzTraP2 interpolated the bands from 1241 irreducible k-points. The sums over the Fermi surface are at 300 K, without spin–orbit coupling. The plasma frequency is Drude's, unscreened. All electrons are taken to have one mean free path λ, which isn't calculated. Correlations that make electrons heavier are left out."], "structure": {"cell": {"a": 7.56, "b": 13.114, "c": 7.568, "beta": 109.6}, "sites": [["La", "4i", 0.2592, 0, 0.7427], ["La", "8j", 0.2409, 0.3275, 0.7396], ["Bi", "2a", 0, 0, 0], ["Se", "2d", 0, 0.5, 0.5], ["Se", "4g", 0, 0.3324, 0], ["Se", "4h", 0, 0.1612, 0.5]], "relaxed_in": "r²SCAN+rVV10", "starting_structure": "a calculated one from the Alexandria database"}, "values": {"plasma_frequency_eV": 3.38, "rms_fermi_velocity_1e5_m_per_s": 4.91, "resistivity_times_mean_free_path_1e-16_ohm_m2": 22.1, "lowest_plasma_frequency_eV": 3.12, "highest_plasma_frequency_eV": 3.56, "resistivity_times_mean_free_path_along_best_axis_1e-16_ohm_m2": 20.6, "resistivity_times_mean_free_path_along_worst_axis_1e-16_ohm_m2": 24.9}, "ground_state": {"method": "r²SCAN+rVV10", "program": "dft", "energy_above_hull_meV_per_atom": 19, "magnetic_order": "none"}, "notes_on_the_results": {"notes": ["The plasma frequency is 3.56 eV at 4° from the normal to the bc plane, 3.45 along b and 3.12 at 4° from c, with a root mean square of 3.38. On their own k-mesh, these sums have 0.54 states per eV and atom at the Fermi level.", "The resistivity times λ is 20.6 × 10⁻¹⁶ Ω m² at 3° from the normal to the bc plane, 21.4 along b and 24.9 at 3° from c, with a harmonic mean of 22.1."]}, "run_times": {"this_property": ["r²SCAN+rVV10 single point with band energies, 7 runs (12 atoms, 135 k-points): from 19 s (bands at 165 k-points) to 84 s (bands at 1,241 k-points) on 16 vCPUs (AMD EPYC), summing to 4.4 min.", "BoltzTraP2, band interpolation and Boltzmann transport, 4 runs (12 atoms): from 4 s (6 bands, 68 irreducible k-points) to 8 s (7 bands, 1,241 irreducible k-points) on 4 vCPUs (AMD EPYC), summing to 20 s.", "Together these used 72 vCPU-minutes."]}}